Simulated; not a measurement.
{"formula": "CaMnAs2", "space_group": "P4/nmm", "property": "plasma frequency and Fermi velocity", "method": {"name": "r²SCAN", "program": "The DFT code and BoltzTraP2 26.3.1", "known_error": "In our tests on 28 metals, its plasma frequencies missed the measured ones by 13% in the median and were mostly too high, most of all in the magnets Fe and FeSn, at 1.7 and 2.6 times the measured."}, "notes": ["BoltzTraP2 interpolated the bands from 14467 irreducible k-points. The sums over the Fermi surface are at 300 K, without spin–orbit coupling. The plasma frequency is Drude's, unscreened. All electrons are taken to have one mean free path λ, which isn't calculated. Correlations that make electrons heavier are left out.", "These are the figures of the magnetic order that is given, and can change much with that order.", "The remaining notes are on the crystal's structure and ground state.", "r²SCAN can give a metal moments that are too large, or that the real one lacks, and can choose the wrong order."], "caution": "Some of these results are doubtful; see the notes after them.", "values": {"plasma_frequency_eV": 4.43, "rms_fermi_velocity_1e5_m_per_s": 8.93, "resistivity_times_mean_free_path_1e-16_ohm_m2": 33.3, "lowest_plasma_frequency_eV": 0.18, "highest_plasma_frequency_eV": 5.42, "resistivity_times_mean_free_path_along_best_axis_1e-16_ohm_m2": 22.3, "resistivity_times_mean_free_path_along_worst_axis_1e-16_ohm_m2": null}, "structure": {"origin_choice": 2, "cell": {"a": 3.975, "c": 10.65}, "sites": [["Ca", "2c", 0.25, 0.25, 0.2813], ["Mn", "2a", 0.75, 0.25, 0], ["As", "2b", 0.75, 0.25, 0.5], ["As", "2c", 0.25, 0.25, 0.8528]], "relaxed_in": "r²SCAN", "starting_structure": "a calculated one from the Alexandria database"}, "ground_state": {"method": "r²SCAN", "program": "dft", "energy_above_hull_meV_per_atom": 25, "magnetic_order": "antiferromagnetic"}, "notes_on_the_results": {"notes": ["The plasma frequency is 5.42 eV in the ab plane and 0.18 along c, with a root mean square of 4.43. On their own k-mesh, these sums have 0.20 states per eV and atom at the Fermi level.", "The resistivity times λ is 22.3 × 10⁻¹⁶ Ω m² in the ab plane and 1600 along c, with a harmonic mean of 33.3. A product of over 999 isn't given as a value, since it is only rough, and the k-mesh's noise can make it far too low.", "These figures aren't quite converged: between the two densest k-meshes that were used, the lowest, the middle and the highest plasma frequency differ by 0.00, 0.28 and 0.28 eV, and their root mean square by 5%.", "A plasma frequency under 0.2 eV may be mostly the k-mesh's noise."]}, "run_times": {"this_property": ["r²SCAN single point with band energies, 31 runs (8 atoms, 588 k-points, spin-polarised): from 20 s (bands at 56 k-points) to 93 s (bands at 978 k-points) on 16 vCPUs, summing to 26 min.", "BoltzTraP2, band interpolation and Boltzmann transport, 5 runs (8 atoms, 10 bands): from 10 s (56 irreducible k-points) to 35 s (1,956 irreducible k-points) on 4 vCPUs (AMD EPYC), summing to 91 s.", "BoltzTraP2, band interpolation and Boltzmann transport, 2 runs (8 atoms, 10 bands): 2.7 min (5,184 irreducible k-points) and 27 min (14,467 irreducible k-points) on 32 vCPUs (AMD EPYC).", "Together these used 23 vCPU-hours."]}}